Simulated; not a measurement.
{"formula": "Rb2CrNpSe4", "space_group": "P2/m", "property": "magnetic ground state among collinear orders", "method": {"name": "r²SCAN+rVV10", "program": "dft", "known_error": "On compounds of Ce, Yb and the actinides in our tests, it told rightly whether a magnet has a net moment or is an antiferromagnet in 29 of 41, and gave moments to 30 of 43 that have no magnetic order."}, "notes": ["The moments are spins alone, and a site's is that within a sphere whose radius is about 0.4 of its atom's shortest bond.", "A label such as Se1 counts that element's sites, in the structure's order.", "The values with spin–orbit coupling rest on a further run, with no atom moved and the spins started along c. All the others leave it out. A small change in an actinide's spin doesn't show that the coupling matters little.", "The polarisation is averaged over about 0.1 eV.", "A partly filled 5f shell has several states in r²SCAN, and a calculation can end in one that is up to 0.1 eV per atom above the lowest, with another gap and another ranking of the magnetic orders.", "The moments on neptunium are the spins alone, without the orbital moment, which opposes the spin and is usually as large or larger. The real moments on neptunium, and their order, may be quite different, or they may vanish.", "The ground state's two gaps alone don't show whether spin–orbit coupling has inverted the bands.", "Without a U, r²SCAN+rVV10 can turn an insulating sulfide or selenide with moments into a metal, as r²SCAN did GaV₄S₈ in our tests, though most such metals had no gap in HSE06 either.", "r²SCAN+rVV10 can give a metal moments that are too large, or that the real one lacks, and can choose the wrong order."], "caution": "Some of these results are doubtful; see the notes after them.", "values": {"magnetic_order": "ferromagnetic", "kind_of_order_is_decided_in_this_method": false, "net_moment_μB_per_formula_unit": 7.0, "magnetisation_T": 0.36, "site_moments_μB": {"Cr": 3.22, "Np": 3.6, "Se1": -0.1, "Se2": -0.08}, "spin_polarisation_at_fermi_level_percent": 100, "whole_band_gap_of_the_insulating_spin_eV": 2.4, "with_spin_orbit": {"sizes_of_spin_moments_μB": {"Cr": 3.24, "Np": 3.42}, "net_spin_moment_μB_per_formula_unit": 6.87}, "without_it_on_the_same_k_points": {"sizes_of_spin_moments_μB": {"Cr": 3.23, "Np": 3.59}, "net_spin_moment_μB_per_formula_unit": 7.0}, "list_of_orders": [{"order": "spins opposed in half of the Cr–Np pairs at 4.07 Å, all of the Cr–Cr pairs at 4.10 Å and half of the Cr–Np pairs at 8.20 Å", "energy_meV_per_magnetic_atom": -11.8}, {"order": "spins opposed in half of the Cr–Np pairs at 4.07 Å, none of the Cr–Cr pairs at 4.10 Å and half of the Cr–Np pairs at 8.20 Å", "energy_meV_per_magnetic_atom": -6.9}, {"order": "parallel spins", "energy_meV_per_magnetic_atom": 0}, {"order": "Cr opposed to Np (spins opposed in all of the Cr–Np pairs at 4.07 Å, none of the Cr–Cr pairs at 4.10 Å and all of the Cr–Np pairs at 8.20 Å)", "energy_meV_per_magnetic_atom": 19.2}]}, "structure": {"cell": {"a": 7.036, "b": 4.096, "c": 8.227, "beta": 107.05}, "sites": [["Rb", "1a", 0, 0, 0], ["Rb", "1e", 0.5, 0.5, 0], ["Cr", "1f", 0, 0.5, 0.5], ["Np", "1g", 0.5, 0, 0.5], ["Se", "2m", 0.2037, 0, 0.6832], ["Se", "2n", 0.2439, 0.5, 0.3061]], "relaxed_in": "r²SCAN+rVV10", "starting_structure": "a calculated one from the Alexandria database"}, "ground_state": {"method": "r²SCAN+rVV10", "program": "dft", "energy_above_hull_meV_per_atom": 72}, "notes_on_the_results": {"notes": ["By their coarse meshes of k-points, the list's energies can be several meV off.", "The magnetic order is undecided, since the states that were compared may fill their orbitals differently. The values are for the one that ends lowest.", "This is the lowest state found from nine collinear starts. The list's distances and energies, per Cr or Np atom, are from rougher runs with fewer k-points, on the structure relaxed from parallel spins. With the two compared states relaxed and with the full k-points, the best other state lies 13.1 meV per Cr or Np atom higher. The list leaves out further states, from −5.9 up.", "The list has an opposed order 11.8 meV per Cr or Np atom below parallel spins, and no final run has, so they probably reached different fillings of the orbitals. So the order is in doubt, and the final runs' difference needn't be a coupling of the spins.", "It is a half-metal, with its gap in the minority spin. r²SCAN puts the filled 5f levels of neptunium too high and the empty ones too low, which can close a gap, and then makes its magnetic order and spin polarisation unreliable."]}}